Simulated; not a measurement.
{"formula": "RbCeTe4", "space_group": "P4/nbm", "property": "electric field gradients and quadrupole couplings", "method": {"name": "r²SCAN+rVV10", "program": "dft", "known_error": "In our tests on 74 crystals, none a known magnet or with a U, 83 quadrupole couplings lay typically 10% from the measured ones, but small ones can be far off, and in four salts with nearly degenerate d orbitals Fe's Mössbauer splittings were mostly 1.6 to 3 times too large."}, "notes": ["The gradients are for atoms at rest. Vzz is the tensor's principal value of largest size. A coupling is the size of eQVzz/h, for the isotope's tabulated quadrupole moment Q (Stone, IAEA, INDC(NDS)-0833, 2021).", "Spin–orbit coupling is left out, which can move the gradients at and beside Ce and Te. In our tests it moved some heavy elements' by next to nothing, and Bi's in Bi₂Se₃ by over half.", "The gradients are those of the magnetic state, whose order, uneven filling of the orbitals or slight distortion can give a site a gradient or an asymmetry that the structure's symmetry forbids. Where it makes a site's atoms differ, the largest is given. An NQR line leaves out the hyperfine field of that order, which would split it.", "The remaining notes are on the crystal's structure and ground state.", "r²SCAN leaves the 4f electron of trivalent Ce at the Fermi level, which can make an insulator a metal. A partly filled 4f shell has several states in r²SCAN, and a calculation can end in one that is up to 0.1 eV per atom above the lowest.", "Beside the open 4f shell of trivalent Ce, Eu or Yb, the gap in r²SCAN+rVV10 usually opens at the 4f levels, and was 4 to 8 times too narrow in our tests on five oxides.", "r²SCAN+rVV10 can choose the wrong magnetic order, or give one to a crystal that really has none."], "caution": "The crystal's structure or ground state is in some doubt; see the notes after the results.", "structure": {"origin_choice": 2, "cell": {"a": 6.968, "c": 9.049}, "sites": [["Rb", "2a", 0.25, 0.25, 0], ["Ce", "2b", 0.25, 0.25, 0.5], ["Te", "8m", 0.1082, 0.8918, 0.2899]], "relaxed_in": "r²SCAN+rVV10", "starting_structure": "a calculated one from the Open Quantum Materials Database"}, "values": {"sites": {"Rb": {"Vzz_1e21_V_per_m2": -1.63, "asymmetry": 0.0, "Vzz_axis": "along c", "isotope": "87Rb", "quadrupole_coupling_size_MHz": 5.26, "highest_NQR_line_MHz": 2.63}, "Ce": {"Vzz_1e21_V_per_m2": null}, "Te": {"Vzz_1e21_V_per_m2": 71.8, "asymmetry": 0.16}}}, "ground_state": {"method": "r²SCAN+rVV10", "program": "dft", "energy_above_hull_meV_per_atom": 5, "magnetic_order": "antiferromagnetic", "kind_of_order_is_decided_in_this_method": false}, "notes_on_the_results": {"notes": ["In 10²¹ V/m², Vzz comes out as +2.35 (asymmetry 0.01) at Ce. That isn't given as a value, since the f shell may be partly filled, and this calculation can't be relied on for which of its orbitals are filled.", "The remaining notes are on the crystal's structure and ground state.", "The magnetic order is undecided, since the lowest states are too close to rank with confidence.", "The gap depends on the order: in r²SCAN+rVV10 and on the same k-points, another state, with a net moment of 1.0 μB per formula unit, has a gap that is 0.07 eV narrower.", "An earlier run with moments ended about 38 meV per atom below the ground state that is given, in a state of the electrons that the final runs didn't find again. So the crystal's energy is probably too high by about that, and the differences between its magnetic orders are in doubt."]}, "run_times": {"this_property": ["r²SCAN+rVV10 single point with electric field gradients (24 atoms, 48 k-points, spin-polarised): 8.0 min on 16 vCPUs (AMD EPYC)."]}}